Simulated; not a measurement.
{"formula": "SnO2", "space_group": "Pa-3", "property": "phonon-limited carrier mobility", "of": {"carriers": "electrons"}, "method": {"name": "Iterated Boltzmann equation with all phonons and electron–phonon matrix elements in PBEsol at the structure given, dipoles and quadrupoles included, on bands that our own script fitted to HSE06's, without spin–orbit coupling", "program": "ABINIT 10.8.3, and our DFT code for HSE06's bands", "known_error": "It leaves out defects, dopants, polarons and two-phonon scattering, and in our tests ten mobilities of crystals without oxygen came out 0.7 to 3.2 times those measured, and those of KTaO₃'s and anatase's electrons, which lie in bands of d states, five and eight times."}, "notes": ["The remaining notes are on the crystal's structure and ground state.", "The gap of an oxide of Zn, Cd, In or tetravalent Sn in r²SCAN is often half the real one."], "caution": "Some of these results are doubtful; see the notes after them.", "values": {"drift_mobility_300K_cm2_per_V_s": 300, "weighted_mobility_300K_cm2_per_V_s": 25, "diffusion_coefficient_300K_cm2_per_s": 7.8, "momentum_relaxation_time_300K_fs": 34, "acoustic_branches_share_of_resistance_to_nearest_5_percent": 0, "conductivity_mass_300K_in_electron_masses": 0.2, "density_of_states_mass_of_all_valleys_300K_in_electron_masses": 0.19, "effective_density_of_states_300K_1e19_per_cm3": 0.21, "modelled_seebeck_coefficient_at_1e18_per_cm3_300K_microvolt_per_K": -250, "modelled_highest_power_factor_300K_microwatt_per_cm_K2": 3.2, "electronic_permittivity": 4.7, "static_permittivity": 24.8, "highest_phonon_energy_meV": 85}, "structure": {"cell": {"a": 5.101}, "sites": [["Sn", "4a", 0, 0, 0], ["O", "8c", 0.3397, 0.3397, 0.3397]], "relaxed_in": "r²SCAN", "starting_structure": "a calculated one from the Materials Project"}, "ground_state": {"method": "r²SCAN", "program": "our DFT code", "energy_above_hull_meV_per_atom": 99, "magnetic_order": "none"}, "notes_on_the_results": {"notes": ["The electrons lie in one valley at Γ.", "The permittivities are PBEsol's, with its gap widened by 1.72 eV, as much as HSE06 widens it between PBEsol's edges. 1/ε∞ − 1/ε₀, together with the polar phonons' energy, sets how strongly those of long wavelength scatter. At shorter wavelengths the scattering keeps more of PBEsol's own screening.", "The Seebeck coefficient and the power factor are from a model with these carriers alone, in which the conductivity is a power of the energy, fitted to the Boltzmann equation's solution. The power factor is the highest within the doping that the model covers, at about 3 × 10¹⁸ per cm³. The model leaves out scattering by dopants, screening by their carriers, and phonon drag. In our tests on 19 samples of seven crystals, within the doping that it covers, it gave 0.3 to 1.4 times the measured Seebeck coefficients, and typically 0.8 times. It gave 1.2 to 6 times four measured power factors.", "With PBEsol's own bands (conductivity mass 0.15 mₑ) and electronic permittivity (5.8), the mobility would be about 1.8 times as high. With a third as many wavevectors for the carriers, the mobility is 4% higher.", "PBEsol's direct gap at the edge is only 0.92 eV, so it mixes the valence and conduction states too much, which tends to make the mobility too high.", "So large a static permittivity rests on soft harmonic phonons, in a functional that didn't relax the structure, and may be far off. Seven such crystals got 0.5 to 4.7 times their measured values, and typically 1.2 times.", "The remaining notes are on the crystal's structure and ground state.", "The crystal lies 99 meV per atom above another structure of this formula, one from the Materials Project in space group P4_2/mnm."]}, "run_times": {"this_property": ["ABINIT, PBEsol search for band valleys with its ground state (12 atoms): 8.3 min on 32 vCPUs (Intel Xeon).", "ABINIT, PBEsol DFPT electron–phonon coupling with its ground state and iterative Boltzmann mobilities (12 atoms, 3×3×3 q-mesh, k-meshes up to 72×72×72 near the band edge): 3.1 h on 60 vCPUs (Intel Xeon)."]}}